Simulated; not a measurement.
{"series": "Ions by the loss of X from La(NH2)X2, in the gas", "what_changes": "the ligand X", "about": "These values are gathered from the members' own records, and the series may have further members that aren't given here. A pair of members is compared in the methods that have both. The methods disagree on it if two put it in opposite orders, each by more than any stated margin, and it's otherwise too close to tell if one is within that margin. Signs are counted likewise. A percentage is null where the mean size is within the margin. Agreement between methods doesn't show that they're right.", "quantities": [{"quantity": "the threshold at 0 K of dissociative attachment, with the electron on what is lost, in eV", "methods_and_checks": ["A threshold is the least energy that an electron has to bring for the parts at rest, with no barrier or resonance calculated, and a negative one means that the step gives out energy. Single points in PySCF, in a triple-zeta basis with diffuse functions (quadruple zeta for CCSD(T)), on ωB97X-D3(BJ) structures, with a shared spin–orbit shift and, unless the value is vertical, zero-point energy. A member may never have been made. Each ion has the lowest form that any start reached. Other isomers weren't searched for, and may lie lower. Thresholds of attachment aren't checked against measurements."], "members": [{"member": "e⁻ + LaH2(NH2) → LaH(NH2) + H⁻ (X = H)", "ωB97M-V": 2.28, "PBE0-D3(BJ)": 2.23, "r²SCAN-D4": 2.17, "B2GP-PLYP-D3(BJ)": 2.31, "CCSD(T)": 2.21}, {"member": "e⁻ + LaEt2(NH2) → LaEt(NH2) + C2H5⁻ (X = Et)", "note": "LaEt2(NH2) has 2 further La–C contacts at a bonding distance (2.91 Å) and 2 further La–H contacts at a bonding distance (2.51 Å). LaEt(NH2) has 1 further La–C contact at a bonding distance (2.91 Å) and 1 further La–H contact at a bonding distance (2.50 Å).", "ωB97M-V": 2.9, "PBE0-D3(BJ)": 2.86, "r²SCAN-D4": 2.81, "B2GP-PLYP-D3(BJ)": 2.9, "CCSD(T)": 2.79}, {"member": "e⁻ + LaBr2(NH2) → LaBr(NH2) + Br⁻ (X = Br)", "ωB97M-V": 1.55, "PBE0-D3(BJ)": 1.46, "r²SCAN-D4": 1.44, "B2GP-PLYP-D3(BJ)": 1.51, "CCSD(T)": 1.46}, {"member": "e⁻ + La(NH2)(NMe2)2 → La(NH2)(NMe2) + NMe2⁻ (X = NMe2, dimethylamido)", "ωB97M-V": 3.05, "PBE0-D3(BJ)": 2.93, "r²SCAN-D4": 2.83, "B2GP-PLYP-D3(BJ)": 3.04, "CCSD(T)": 2.97}, {"member": "e⁻ + La(NH2)(NEtMe)2 → La(NH2)(NEtMe) + NEtMe⁻ (X = NEtMe, ethylmethylamido)", "ωB97M-V": 2.93, "PBE0-D3(BJ)": 2.8, "r²SCAN-D4": 2.7, "B2GP-PLYP-D3(BJ)": 2.93}, {"member": "e⁻ + La(NH2)(OEt)2 → La(NH2)(OEt) + OEt⁻ (X = OEt, ethoxo)", "ωB97M-V": 3.16, "PBE0-D3(BJ)": 2.98, "r²SCAN-D4": 2.92, "B2GP-PLYP-D3(BJ)": 3.07, "CCSD(T)": 3.07}, {"member": "e⁻ + La(NH2)(OiPr)2 → La(NH2)(OiPr) + OiPr⁻ (X = OiPr, isopropoxo)", "ωB97M-V": 3.09, "PBE0-D3(BJ)": 2.92, "r²SCAN-D4": 2.84, "B2GP-PLYP-D3(BJ)": 3.0}], "agreement": {"margin": 0.05, "all methods": {"on_each_member's_sign": {"agree": 7, "disagree": 0}, "on_each_pair's_order": {"agree": 16, "disagree": 0, "too_close_to_tell": 5}}, "PBE0-D3(BJ) against ωB97M-V": {"on_each_member's_sign": {"agree": 7, "disagree": 0}, "on_each_pair's_order": {"agree": 18, "disagree": 0, "too_close_to_tell": 3}, "mean_difference": -0.111, "mean_absolute_difference_as_percent_of_the_mean_size": 4.1, "mean_absolute_difference_in_changes_between_members_as_percent_of_their_mean_size": 10.6}, "r²SCAN-D4 against ωB97M-V": {"on_each_member's_sign": {"agree": 7, "disagree": 0}, "on_each_pair's_order": {"agree": 17, "disagree": 0, "too_close_to_tell": 4}, "mean_difference": -0.179, "mean_absolute_difference_as_percent_of_the_mean_size": 6.6, "mean_absolute_difference_in_changes_between_members_as_percent_of_their_mean_size": 13.0}, "B2GP-PLYP-D3(BJ) against ωB97M-V": {"on_each_member's_sign": {"agree": 7, "disagree": 0}, "on_each_pair's_order": {"agree": 18, "disagree": 0, "too_close_to_tell": 3}, "mean_difference": -0.0286, "mean_absolute_difference_as_percent_of_the_mean_size": 1.4, "mean_absolute_difference_in_changes_between_members_as_percent_of_their_mean_size": 8.8}, "CCSD(T) against ωB97M-V": {"on_each_member's_sign": {"agree": 5, "disagree": 0}, "on_each_pair's_order": {"agree": 10, "disagree": 0}, "mean_difference": -0.088, "mean_absolute_difference_as_percent_of_the_mean_size": 3.4, "mean_absolute_difference_in_changes_between_members_as_percent_of_their_mean_size": 2.3}}}, {"quantity": "the threshold at 0 K of dissociative ionisation, in eV", "methods_and_checks": ["A threshold is the least energy that an electron has to bring for the parts at rest, with no barrier or resonance calculated, and a negative one means that the step gives out energy. Single points in PySCF, in a triple-zeta basis with diffuse functions (quadruple zeta for CCSD(T)), on ωB97X-D3(BJ) structures, with a shared spin–orbit shift and, unless the value is vertical, zero-point energy. A member may never have been made. Each ion has the lowest form that any start reached. Other isomers weren't searched for, and may lie lower. The check that follows covers only the members that are marked as within it. On 16 measured thresholds of dissociative ionisation (of halomethanes, three hydrides and three carbonyls), ωB97M-V is off by a mean of 0.25 eV (2.1%), which passes the limit of 3% that was set beforehand, as do its trends."], "members": [{"member": "e⁻ + LaH2(NH2) → LaH(NH2)⁺ + H + 2 e⁻ (X = H)", "ωB97M-V": 8.14, "PBE0-D3(BJ)": 8.01, "r²SCAN-D4": 8.04, "B2GP-PLYP-D3(BJ)": 8.01, "CCSD(T)": 8.1}, {"member": "e⁻ + LaBr2(NH2) → LaBr(NH2)⁺ + Br + 2 e⁻ (X = Br)", "ωB97M-V": 10.08, "PBE0-D3(BJ)": 10.09, "r²SCAN-D4": 10.11, "B2GP-PLYP-D3(BJ)": 10.14, "CCSD(T)": 10.12}, {"member": "e⁻ + La(NH2)(NMe2)2 → La(NH2)(NMe2)⁺ + NMe2 + 2 e⁻ (X = NMe2, dimethylamido)", "ωB97M-V": 8.14, "PBE0-D3(BJ)": 8.04, "r²SCAN-D4": 7.91, "B2GP-PLYP-D3(BJ)": 8.22, "CCSD(T)": 8.21}, {"member": "e⁻ + La(NH2)(NEtMe)2 → La(NH2)(NEtMe)⁺ + NEtMe + 2 e⁻ (X = NEtMe, ethylmethylamido)", "ωB97M-V": 8.07, "PBE0-D3(BJ)": 7.95, "r²SCAN-D4": 7.85, "B2GP-PLYP-D3(BJ)": 8.16}, {"member": "e⁻ + La(NH2)(OEt)2 → La(NH2)(OEt)⁺ + OEt + 2 e⁻ (X = OEt, ethoxo)", "note": "OEt keeps 1 imaginary mode, of up to 64i cm⁻¹, which pushing the atoms that way didn't remove.", "ωB97M-V": 9.39, "PBE0-D3(BJ)": 9.21, "r²SCAN-D4": 9.15, "B2GP-PLYP-D3(BJ)": 9.45, "CCSD(T)": 9.5}, {"member": "e⁻ + La(NH2)(OiPr)2 → La(NH2)(OiPr)⁺ + OiPr + 2 e⁻ (X = OiPr, isopropoxo)", "ωB97M-V": 9.49, "PBE0-D3(BJ)": 9.3, "r²SCAN-D4": 9.23, "B2GP-PLYP-D3(BJ)": 9.55}], "agreement": {"margin": 0.05, "all methods": {"on_each_member's_sign": {"agree": 6, "disagree": 0}, "on_each_pair's_order": {"agree": 13, "disagree": 2}}, "PBE0-D3(BJ) against ωB97M-V": {"on_each_member's_sign": {"agree": 6, "disagree": 0}, "on_each_pair's_order": {"agree": 14, "disagree": 0, "too_close_to_tell": 1}, "mean_difference": -0.118, "mean_absolute_difference_as_percent_of_the_mean_size": 1.4, "mean_absolute_difference_in_changes_between_members_as_percent_of_their_mean_size": 8.1}, "r²SCAN-D4 against ωB97M-V": {"on_each_member's_sign": {"agree": 6, "disagree": 0}, "on_each_pair's_order": {"agree": 14, "disagree": 0, "too_close_to_tell": 1}, "mean_difference": -0.17, "mean_absolute_difference_as_percent_of_the_mean_size": 2.0, "mean_absolute_difference_in_changes_between_members_as_percent_of_their_mean_size": 12.2}, "B2GP-PLYP-D3(BJ) against ωB97M-V": {"on_each_member's_sign": {"agree": 6, "disagree": 0}, "on_each_pair's_order": {"agree": 13, "disagree": 1, "too_close_to_tell": 1}, "mean_difference": 0.0367, "mean_absolute_difference_as_percent_of_the_mean_size": 0.9, "mean_absolute_difference_in_changes_between_members_as_percent_of_their_mean_size": 7.6}, "CCSD(T) against ωB97M-V": {"on_each_member's_sign": {"agree": 4, "disagree": 0}, "on_each_pair's_order": {"agree": 5, "disagree": 0, "too_close_to_tell": 1}, "mean_difference": 0.045, "mean_absolute_difference_as_percent_of_the_mean_size": 0.7, "mean_absolute_difference_in_changes_between_members_as_percent_of_their_mean_size": 6.8}}}, {"quantity": "the threshold at 0 K of dissociative attachment, with the electron on what remains, in eV", "methods_and_checks": ["A threshold is the least energy that an electron has to bring for the parts at rest, with no barrier or resonance calculated, and a negative one means that the step gives out energy. Single points in PySCF, in a triple-zeta basis with diffuse functions (quadruple zeta for CCSD(T)), on ωB97X-D3(BJ) structures, with a shared spin–orbit shift and, unless the value is vertical, zero-point energy. A member may never have been made. Each ion has the lowest form that any start reached. Other isomers weren't searched for, and may lie lower. Thresholds of attachment aren't checked against measurements."], "members": [{"member": "e⁻ + LaH2(NH2) → LaH(NH2)⁻ + H (X = H)", "ωB97M-V": 2.34, "PBE0-D3(BJ)": 2.18, "r²SCAN-D4": 2.32, "B2GP-PLYP-D3(BJ)": 2.11, "CCSD(T)": 2.02}, {"member": "e⁻ + LaBr2(NH2) → LaBr(NH2)⁻ + Br (X = Br)", "ωB97M-V": 3.79, "PBE0-D3(BJ)": 3.84, "r²SCAN-D4": 4.04, "B2GP-PLYP-D3(BJ)": 3.76, "CCSD(T)": 3.54}, {"member": "e⁻ + La(NH2)(NMe2)2 → La(NH2)(NMe2)⁻ + NMe2 (X = NMe2, dimethylamido)", "ωB97M-V": 2.9, "PBE0-D3(BJ)": 2.8, "r²SCAN-D4": 2.77, "B2GP-PLYP-D3(BJ)": 2.9, "CCSD(T)": 2.71}, {"member": "e⁻ + La(NH2)(NEtMe)2 → La(NH2)(NEtMe)⁻ + NEtMe (X = NEtMe, ethylmethylamido)", "ωB97M-V": 2.89, "PBE0-D3(BJ)": 2.76, "r²SCAN-D4": 2.75, "B2GP-PLYP-D3(BJ)": 2.91}, {"member": "e⁻ + La(NH2)(OEt)2 → La(NH2)(OEt)⁻ + OEt (X = OEt, ethoxo)", "note": "OEt keeps 1 imaginary mode, of up to 64i cm⁻¹, which pushing the atoms that way didn't remove.", "ωB97M-V": 4.08, "PBE0-D3(BJ)": 3.89, "r²SCAN-D4": 3.97, "B2GP-PLYP-D3(BJ)": 4.06, "CCSD(T)": 3.93}, {"member": "e⁻ + La(NH2)(OiPr)2 → La(NH2)(OiPr)⁻ + OiPr (X = OiPr, isopropoxo)", "ωB97M-V": 4.18, "PBE0-D3(BJ)": 3.99, "r²SCAN-D4": 4.06, "B2GP-PLYP-D3(BJ)": 4.15}], "agreement": {"margin": 0.05, "all methods": {"on_each_member's_sign": {"agree": 6, "disagree": 0}, "on_each_pair's_order": {"agree": 12, "disagree": 1, "too_close_to_tell": 2}}, "PBE0-D3(BJ) against ωB97M-V": {"on_each_member's_sign": {"agree": 6, "disagree": 0}, "on_each_pair's_order": {"agree": 13, "disagree": 0, "too_close_to_tell": 2}, "mean_difference": -0.12, "mean_absolute_difference_as_percent_of_the_mean_size": 4.1, "mean_absolute_difference_in_changes_between_members_as_percent_of_their_mean_size": 11.0}, "r²SCAN-D4 against ωB97M-V": {"on_each_member's_sign": {"agree": 6, "disagree": 0}, "on_each_pair's_order": {"agree": 12, "disagree": 1, "too_close_to_tell": 2}, "mean_difference": -0.045, "mean_absolute_difference_as_percent_of_the_mean_size": 3.8, "mean_absolute_difference_in_changes_between_members_as_percent_of_their_mean_size": 16.8}, "B2GP-PLYP-D3(BJ) against ωB97M-V": {"on_each_member's_sign": {"agree": 6, "disagree": 0}, "on_each_pair's_order": {"agree": 14, "disagree": 0, "too_close_to_tell": 1}, "mean_difference": -0.0483, "mean_absolute_difference_as_percent_of_the_mean_size": 1.6, "mean_absolute_difference_in_changes_between_members_as_percent_of_their_mean_size": 9.9}, "CCSD(T) against ωB97M-V": {"on_each_member's_sign": {"agree": 4, "disagree": 0}, "on_each_pair's_order": {"agree": 6, "disagree": 0}, "mean_difference": -0.227, "mean_absolute_difference_as_percent_of_the_mean_size": 6.9, "mean_absolute_difference_in_changes_between_members_as_percent_of_their_mean_size": 9.3}}}]}